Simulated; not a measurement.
{"formula": "Mg3Pd2As2", "space_group": "Pbcm", "property": "band gap", "method": {"name": "HSE06, without phonons or spin–orbit coupling", "program": "dft", "known_error": "In our tests HSE06 closed several narrow gaps, of up to 0.3 eV, and an optical one of 0.75 eV. A zero can also be false where the real crystal has a lower symmetry."}, "structure": {"cell": {"a": 5.32, "b": 7.112, "c": 12.987}, "sites": [["Mg", "4d", 0.1322, 0.2146, 0.25], ["Mg", "8e", 0.3731, 0.5806, 0.1074], ["Pd", "8e", 0.097, 0.5847, 0.592], ["As", "4c", 0.2522, 0.25, 0], ["As", "4d", 0.3687, 0.866, 0.25]], "relaxed_in": "r²SCAN", "starting_structure": "a calculated one from the Alexandria database"}, "values": {"band_gap_eV": 0.0}, "ground_state": {"method": "r²SCAN", "program": "dft", "energy_above_hull_meV_per_atom": 69, "band_gap_eV": 0.0, "magnetic_order": "none"}, "run_times": {"this_property": ["HSE06 single point with band energies (28 atoms, 40 k-points, bands at 10 k-points): 63 s on 32 vCPUs (AMD EPYC)."]}}